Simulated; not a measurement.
{"formula": "CoSbTe", "space_group": "P2/m", "property": "plasma frequency and Fermi velocity", "method": {"name": "r²SCAN", "program": "The DFT code and BoltzTraP2 26.3.1", "known_error": "In our tests on 28 metals, its plasma frequencies missed the measured ones by 13% in the median and were mostly too high, most of all in the magnets Fe and FeSn, at 1.7 and 2.6 times the measured."}, "notes": ["BoltzTraP2 interpolated the bands from 448 irreducible k-points. The sums over the Fermi surface are at 300 K, without spin–orbit coupling. The plasma frequency is Drude's, unscreened. All electrons are taken to have one mean free path λ, which isn't calculated. Correlations that make electrons heavier are left out.", "These are the figures of the magnetic order that is given, and can change much with that order.", "The remaining notes are on the crystal's structure and ground state.", "r²SCAN can give a metal moments that are too large, or that the real one lacks, and can choose the wrong order."], "values": {"plasma_frequency_eV": 2.9, "rms_fermi_velocity_1e5_m_per_s": 5.54, "resistivity_times_mean_free_path_1e-16_ohm_m2": 34.2, "lowest_plasma_frequency_eV": 1.67, "highest_plasma_frequency_eV": 3.76, "resistivity_times_mean_free_path_along_best_axis_1e-16_ohm_m2": 21.2, "resistivity_times_mean_free_path_along_worst_axis_1e-16_ohm_m2": 95.3, "spin_polarisation_of_current_percent": 37}, "structure": {"cell": {"a": 5.298, "b": 3.809, "c": 6.235, "beta": 90.94}, "sites": [["Co", "1a", 0, 0, 0], ["Co", "1h", 0.5, 0.5, 0.5], ["Sb", "2m", 0.2175, 0, 0.6359], ["Te", "2n", 0.2785, 0.5, 0.143]], "relaxed_in": "r²SCAN", "starting_structure": "a calculated one from the Materials Project"}, "ground_state": {"method": "r²SCAN", "program": "dft", "energy_above_hull_meV_per_atom": 42, "magnetic_order": "ferromagnetic"}, "notes_on_the_results": {"notes": ["The plasma frequency is 3.76 eV along b, 2.89 at 2° from [101] and 1.67 at 7° from [10−1], with a root mean square of 2.90.", "The resistivity times λ is 21.2 × 10⁻¹⁶ Ω m² along b, 33.2 along [101] and 95.3 at 8° from [10−1], with a harmonic mean of 34.2.", "The mean plasma frequency is 2.40 eV for the majority spin and 1.63 eV for the minority spin, which add in squares. In these sums the two spins have 0.16 and 0.06 states per eV and atom, with root-mean-square velocities of 5.33 and 6.08 × 10⁵ m/s. With one relaxation time, the current's spin polarisation is 37%, in favour of the majority spin.", "The remaining notes are on the crystal's structure and ground state.", "The crystal lies 42 meV per atom above another structure of this formula, one built by analogy with a form of FeSbTe, in space group P2_1/c."]}, "run_times": {"this_property": ["r²SCAN single point with band energies, 3 runs (6 atoms, 672 k-points, spin-polarised): from 23 s (bands at 171 k-points) to 36 s (bands at 448 k-points) on 16 vCPUs, summing to 87 s.", "BoltzTraP2, band interpolation and Boltzmann transport, 2 runs (6 atoms): 6 s (8 bands, 171 irreducible k-points) and 7 s (9 bands, 448 irreducible k-points) on 4 vCPUs (AMD EPYC).", "Together these used 24 vCPU-minutes."]}}